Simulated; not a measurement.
{"formula": "CuInS2", "space_group": "I-42d", "property": "the gap in a hybrid made for molecules, with unscreened exchange at long range", "method": {"name": "a long-range corrected hybrid, starting from the crystal as relaxed in r²SCAN", "program": "dft", "settings": {"hybrid": "CAM-B3LYP"}, "run_in": "CAM-B3LYP", "as_run": ["The DFT code calculated the crystal as relaxed in r²SCAN, with no atom moved, in CAM-B3LYP, which has 19% exact exchange at short range and 65% at long range, with parameters fitted to molecules."], "in_general": "CAM-B3LYP (Yanai et al., 2004) and LC-ωPBE (Vydrov and Scuseria, 2006) lack a crystal's screening. Spin–orbit coupling and zero-point motion are left out. Allowing for those, in our tests CAM-B3LYP's gaps were 1 to 3 eV too wide in semiconductors and main-group oxides, and LC-ωPBE's 4 to 5, reaching 5 and 7 with partly filled d shells. CAM-B3LYP was within about 1 eV in alkali halides and alkaline-earth fluorides. The DFT code gives the levels and the moments. Our own scripts find the band edges, taking levels between the k-mesh's points from a like hybrid of shorter range."}, "notes": ["The DFT code calculated the crystal as relaxed in r²SCAN, with no atom moved, in CAM-B3LYP, which has 19% exact exchange at short range and 65% at long range, with parameters fitted to molecules."], "structure": {"cell": {"a": 5.521, "c": 11.132}, "sites": [["Cu", "4a", 0, 0, 0], ["In", "4b", 0, 0, 0.5], ["S", "8d", 0.2217, 0.25, 0.125]], "relaxed_in": "r²SCAN", "starting_structure": "a measured one from the Crystallography Open Database"}, "values": {"band_gap_by_CAM-B3LYP_in_eV": 3.8}, "notes_on_the_results": {"notes": ["Band gap (CAM-B3LYP): 3.80 eV, direct, at Γ. r²SCAN's own gap is 0.36 eV, and direct."]}, "run_times": {"this_calculation": ["CAM-B3LYP single point (8 atoms, 5×5×5 k-mesh): 37 s on 16 vCPUs (AMD EPYC).", "The DFT code, double-range-separated hybrid single point with band energies (8 atoms, 5×5×5 k-mesh, bands at 2 k-points): 42 s on 16 vCPUs (AMD EPYC).", "Together these used 21 vCPU-minutes."]}}